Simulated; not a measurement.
{"formula": "CeAuN", "space_group": "P4/nmm", "property": "relaxed structure and formation energy", "method": {"name": "r²SCAN", "program": "our DFT code", "known_error": "On compounds other than oxides and halides in our tests, it missed measured formation enthalpies by 0.06 eV per atom and volumes by 1.6% on average. Its competing phases and elements may have used any of our builds. Put on one zero, their energies agreed within 0.13 meV per atom in nine of ten, but about one magnetic run in fifty ended in another state."}, "notes": ["A learned potential took the relaxation's first steps, and DFT finished it. No distortion of lower symmetry was looked for, except any that an order of spins or orbitals brings, so the crystal may be unstable against one.", "The values with spin–orbit coupling rest on a further run, with no atom moved. All the others leave it out. In our tests on six compounds, our DFT code and VASP differed by 0.01 eV per atom on average in the coupling's effect on the formation energy.", "The hull is built from a list of measured and predicted phases of these elements, in the same method. Most of those were relaxed by a learned potential and then loosely by DFT, which in a few left the potential's cell as it was.", "In our tests the cohesive energies of 22 transition metals missed by 0.4 eV per atom on average, and a compound carries its elements' errors in proportion.", "The formation energy is relative to fcc Ce, fcc Au and N₂ molecules.", "Our list of phases has no other structure of this formula, so none was compared."], "caution": "Some of these results are doubtful; see the notes after them.", "structure": {"origin_choice": 2, "cell": {"a": 3.949, "c": 7.293}, "sites": [["Ce", "2c", 0.25, 0.25, 0.1534], ["Au", "2c", 0.25, 0.25, 0.5812], ["N", "2a", 0.75, 0.25, 0]], "relaxed_in": "r²SCAN", "before_relaxation": {"source": "a calculated one, made by putting other elements into a structure from the Materials Project or the Crystallography Open Database and relaxing it with the learned potential PET-OMat", "space_group": "P4/nmm", "origin_choice": 2, "cell": {"a": 3.959, "c": 7.376}, "sites": [["Ce", "2c", 0.25, 0.25, 0.1525], ["Au", "2c", 0.25, 0.25, 0.5796], ["N", "2a", 0.75, 0.25, 0]]}}, "values": {"formation_energy_eV_per_atom": -1.195, "energy_above_hull_meV_per_atom": 4, "cohesive_energy_eV_per_atom": 5.26, "band_gap_eV": 0.11, "gap_is_direct": false, "least_direct_gap_eV": 0.48, "density_g_per_cm3": 10.25, "volume_Å3_per_atom": 18.96, "magnetic_order": "none", "formation_energy_with_spin_orbit_eV_per_atom": -1.181, "band_gap_with_spin_orbit_eV": 0.07, "least_direct_gap_with_spin_orbit_eV": 0.47, "dimensions_of_bonding": 3, "is_polar": false, "nearest_neighbours_Å": {"Ce–N": 2.27, "Au–Au": 3.03}, "neighbours": {"Ce": "4 N at 2.27 Å, 5 Au (1 at 3.12 and 4 at 3.40 Å) and 8 Ce (4 at 3.58 and 4 at 3.95 Å)", "Au": "4 Au at 3.03 Å and 5 Ce (1 at 3.12 and 4 at 3.40 Å)", "N": "4 Ce at 2.27 Å [NCe₄ tetrahedron, angles 104 to 121°]"}, "lowest_mixture_of_other_formulas": [{"formula": "Ce4Au3N4", "space_group": "Amm2", "share_of_atoms": 0.917, "formation_energy_eV_per_atom": -1.308, "structure_is_by_analogy": true}, {"formula": "Au", "share_of_atoms": 0.083}], "energy_above_that_mixture_meV_per_atom": 4}, "notes_on_the_results": {"notes": ["With a gap as narrow as this crystal's, r²SCAN can put the wrong valley lowest, as it does in Ge.", "Through its 4 N, Ce shares edges with 4 Ce, and corners with 4 Ce (Ce–N–Ce 121°). That count leaves out Au.", "The relaxed crystal is itself among the listed phases, one from Alexandria.", "No moments survive from a start with parallel spins.", "The band gap is indirect, from Γ to M. The least direct gap lies at Γ.", "In r²SCAN, a gap as narrow as this crystal's is often half the real one, or less."]}, "run_times": {"relaxation_and_ground_state": ["Our DFT code, r²SCAN single point, 6 runs (6 atoms): from 6 s (100 k-points, light settings) to 15 s (384 k-points) on 4 vCPUs (Intel Xeon), summing to 64 s.", "Our DFT code, r²SCAN relaxation (6 atoms, 384 k-points, 6 steps): 23 s on 4 vCPUs (Intel Xeon).", "Our DFT code, r²SCAN single point with band energies, 4 runs (6 atoms, 192 k-points): from 8 s (bands at 9 k-points) to 12 s (bands at 123 k-points) on 4 vCPUs (Intel Xeon), summing to 41 s.", "Our DFT code, r²SCAN+SOC single point with band energies (6 atoms, 100 k-points, bands at 11 k-points): 15 s on 4 vCPUs (Intel Xeon).", "Together these used 9.5 vCPU-minutes."]}}